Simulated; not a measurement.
{"formula": "Rb2BeSiSe4", "space_group": "Fddd", "property": "refractive index and optical absorption", "method": {"name": "r²SCAN+rVV10 by independent particles, moved to HSE06's gap, without excitons, local fields, phonons or spin–orbit coupling", "program": "dft", "known_error": "In our tests on 54 crystals with direct gaps over 1.2 eV, it missed the refractive index measured below the gap by 3% on average, while Abbe numbers were about a quarter too high, and absorption near the edge was often only half the measured."}, "notes": ["The onsets share the error of HSE06's gap. In our tests on 150 semiconductors to which it gave 1 to 4 eV, HSE06 missed the measured gap by 0.3 eV on average, and was up to about 1 eV too narrow in ionic ones.", "Coordinates of k are in the reciprocal axes of the conventional cell.", "The remaining notes are on the crystal's structure and ground state.", "The gap in r²SCAN+rVV10 is typically 20 to 30% too narrow, by our tests."], "values": {"refractive_index_at_long_wavelengths": 2.06, "electronic_permittivity": 4.23, "refractive_index_at_589_nm": 2.13, "refractive_index_at_589_nm_by_polarisation": {"along a": 2.21, "along b": 2.09, "along c": 2.08}, "birefringence_at_long_wavelengths": 0.113, "birefringence_at_589_nm": 0.127, "abbe_number": 20, "onset_of_direct_absorption_at_1_per_μm_eV": 3.72, "onset_above_band_gap_eV": 0.44, "onset_of_direct_absorption_at_10_per_μm_eV": 4.54, "direct_absorption_at_589_nm_per_μm": 0, "efficiency_of_an_ideal_solar_cell_0.5_μm_thick_by_direct_absorption_percent": 0.5}, "structure": {"origin_choice": 2, "cell": {"a": 5.703, "b": 13.408, "c": 24.153}, "sites": [["Rb", "16g", 0.125, 0.125, 0.3048], ["Be", "8a", 0.125, 0.125, 0.125], ["Si", "8b", 0.125, 0.125, 0.625], ["Se", "32h", 0.1245, 0.2826, 0.4267]], "relaxed_in": "r²SCAN+rVV10", "starting_structure": "a calculated one from the Alexandria database"}, "ground_state": {"method": "r²SCAN+rVV10", "program": "dft", "energy_above_hull_meV_per_atom": 12, "magnetic_order": "none"}, "notes_on_the_results": {"notes": ["Every transition is moved up by 0.54 eV, which makes the least direct gap 3.46 eV, as in HSE06. The band gap in HSE06 is 3.28 eV, and without phonons nothing is absorbed between the two.", "The transition across r²SCAN+rVV10's least direct gap, at a point near k = (0.6, 0, 0), is weak: its Kane energy 2|p|²/m is 0.04 eV, as a mean over polarisations (0.00 along a, 0.11 along b and 0.00 along c). The first transition at that point whose mean Kane energy is 1 eV or more lies 2.10 eV higher.", "Some polarisation reaches 1 per μm at 3.68 eV, and at 3.77 eV all of them do, a spread of 0.09 eV. By axis, it is first reached at 3.73 eV along a, 3.68 eV along b and 3.77 eV along c. In between, the strongest absorption falls back to 1.9 per μm, at 3.76 eV.", "Up to 10 eV, the mean ε₂, smoothed by 0.1 eV, has a peak of 8.9 at 7.2 eV."]}, "run_times": {"this_property": ["HSE06 single point with band energies (16 atoms, 30 k-points, bands at 7 k-points): 24 s on 32 vCPUs (AMD EPYC).", "r²SCAN+rVV10 single point with independent-particle optics (16 atoms, 48 k-points, 24-point k-mesh for the optics, 170 bands, k·p interpolation between the k-points): 3.1 min on 4 vCPUs (Intel Xeon).", "r²SCAN+rVV10 single point with independent-particle optics (16 atoms, 48 k-points, 1 k-point for the optics, 35 empty bands): 66 s on 4 vCPUs (Intel Xeon).", "Together these used 30 vCPU-minutes."]}}